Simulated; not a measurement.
{"property": "formation energy and charge levels of a defect in a 2D semiconductor or insulator", "host": "monolayer WSe₂ (2H)", "formula": "WSe2", "defect": "Nb on a site of W beside C on a site of Se", "symbol": "Nb_W–C_Se", "series": ["Atoms on a site of W, beside C on a site of Se, in monolayer WSe₂, with what is put in changing", "Monolayers with Nb on the site of a cation beside C on the site of an anion, with the host changing"], "method": "Plane-wave PAW DFT in our DFT code, on a free-standing monolayer that repeats only in its plane, with no symmetry and no vibrations. r²SCAN+rVV10 made 68 rough relaxations in a cell of 48 sites at one k-point, from different sites, remade bonds, random moves and net spins, and from the lowest neutral shapes among 120 relaxations in the learned potential PET-MAD and in another. r²SCAN+rVV10 relaxed the lowest few at each charge in the main cell of 108 sites at Γ, and HSE06, which has no dispersion here, relaxed the lowest few of those, and each charge's shape at the next. r²SCAN+rVV10 also tried HSE06's lowest. rev-vdW-DF2 relaxed only r²SCAN+rVV10's lowest, or failing that HSE06's. Each of these three functionals has its own lattice, which is held. Forces were brought under 0.025 eV/Å. The charges from −2 to +2 were tried. The screened hybrid is a single point on HSE06's structure. It is r²SCAN with a share of exact exchange that follows the sheet's calculated screening, from 6% at short range to 100% at long range. Spin–orbit coupling is only in the values that name it, which are single points with any moment along the normal. Each listed charge's lowest state in the main cell was tested by our DFT code's search for lower electronic states. A charged cell is corrected to a lone defect by our own form of the dielectric-slab correction (after Komsa and others, Phys. Rev. X 4, 031044), with r²SCAN+rVV10's static polarisabilities and the far atoms' potentials.", "lab_check_and_known_error": "This kind missed its lab check for levels, sites and ionisation energies, and passed it for the type of doping. The levels were measured by tunnelling in Mo and W dichalcogenides on substrates, while these sheets are free, and are themselves uncertain by 0.1 to 0.35 eV. With spin–orbit shifts added, HSE06's one-electron levels missed 21 measured depths by 0.30 eV on average (14% of the gap, against a mark of 10%), mostly by being shallower, and ordered 87% of clearly different pairs rightly. Its charge transition levels missed 12 by 0.29 eV (15%), the screened hybrid's by 0.27 (14%), and both ordered only 55% rightly. HSE06 had the measured type of doping in 24 of 26 cases, and the site, shape or spin in 10 of 14, some of them measured on thicker crystals, and two hosts' ionisation energies missed by 3% on average. Before doubtful measurements were set aside those were 25 of 29, 10 of 15 and, for three hosts, 6%. No formation energy was checked against a measurement. In r²SCAN+rVV10, and mostly in Mo and W dichalcogenides, a cell about twice as large moved formation energies and levels by 0.02 eV on average (under 1% of the mean energy or gap), though a shallow carrier's can move by 0.2. In that functional VASP repeated 49 formation energies to 0.02 eV on average (0.7% of their mean size), and 99 levels to under 0.01 eV (0.3% of the gap). In 59 cases from across this kind, a search with three times the starts found an HSE06 state that was over 0.1 eV lower (4% of a typical gap) at 10 of 195 charges, by up to 0.85 eV, though at none in a Mo or W dichalcogenide.", "definitions": "A defect counts as named while its guests stay near their sites and no other atom leaves its own by most of a bond. Other defects of the same atoms, such as swaps, weren't searched in full. Charge transition levels are thermodynamic, between the lowest shapes and spins found at each charge, and include the weakly screened energy of charging a sheet in vacuum. Of the band gaps, only the screened hybrid's and G₀W₀'s have that energy too, so a level just beyond another method's edge (a negative depth) can be inside a free sheet's gap. The screened hybrid's depths can be a few tenths of an eV too large, as its gap is mostly wider than G₀W₀'s and lacks spin–orbit coupling. A substrate or a dielectric would narrow the gap, and make donors and acceptors shallower. A carrier spreads over the cell if its mean weight on the outer half of the atoms is over 60% of that on all. A charge that is only such a carrier isn't counted, and a method that doesn't hold a charge has no value for its levels. A defect that is positive at mid-gap acts as a donor, and one that is negative as an acceptor, while a neutral one may still be a deep trap. There two charges are given where a level lies within 0.1 eV, and a neutral defect's spread carrier counts as given up. The screening length is 2π times the in-plane polarisability. One-electron levels are Kohn–Sham eigenvalues above that method's valence band, aligned by the far atoms with no charge correction. They're among the ten bands on either side of the last filled one, less those that spread over the cell. Without spin or spin–orbit coupling each holds two electrons. HSE06's solid reservoirs have r²SCAN+rVV10's cells, which are scaled to its own minimum unless they hold layers, chains or molecules. In a limit that is rich in one of the host's elements, the monolayer sets the other's, and no further compound is considered. A method in which the monolayer is unstable against its elements has no such limits. Heights count from the bent sheet, and nearest atoms are in Å from the defect's middle, with z along the normal. Moments are Hirshfeld's. A small v is a vacancy.", "notes": ["At the charge +2, r²SCAN+rVV10 didn't hold a further hole at the defect.", "In the screened hybrid the charge -2 is stable over less than 0.15 eV, which is within the method's error."], "host_values": {"lattice_constants_Å": {"HSE06": [3.287], "r²SCAN+rVV10": [3.299], "rev-vdW-DF2": [3.304]}, "bonds_in_HSE06_Å": {"W–Se": [2.52]}, "band_gap_eV": {"HSE06": 2.08, "screened hybrid": 2.58, "r²SCAN+rVV10": 1.7, "rev-vdW-DF2": 1.6, "r²SCAN+rVV10 with spin–orbit coupling": 1.41, "G₀W₀ from r²SCAN, on HSE06's structure": 2.35}, "valence_band_from_the_vacuum_eV": {"HSE06": -5.47, "screened hybrid": -5.77, "r²SCAN+rVV10": -5.34, "rev-vdW-DF2": -5.31, "r²SCAN+rVV10 with spin–orbit coupling": -5.09}, "static_screening_length_in_r²SCAN+rVV10_Å": 44.1, "formation_energy_eV_per_formula_unit": {"HSE06": -1.94, "r²SCAN+rVV10": -1.62, "rev-vdW-DF2": -1.48}}, "formation_energy_when_neutral_eV": {"from bcc Nb, graphite, bcc W and solid Se (P3_121)": {"HSE06": 2.44, "r²SCAN+rVV10": 2.21, "rev-vdW-DF2": 2.21}, "on the two limits": "They are lower bounds, since a guest's own compounds with the host's elements may form first, which can raise them by several eV.", "W-rich, with Nb from bcc Nb and C from graphite": {"HSE06": 1.47, "r²SCAN+rVV10": 1.4, "rev-vdW-DF2": 1.47}, "Se-rich, with Nb from bcc Nb and C from graphite": {"HSE06": 0.5, "r²SCAN+rVV10": 0.59, "rev-vdW-DF2": 0.73}}, "energy_to_part_it_into_its_two_neutral_defects_eV": {"HSE06": 0.0, "r²SCAN+rVV10": -0.07, "rev-vdW-DF2": -0.11}, "charge_with_the_Fermi_level_at_mid_gap": {"HSE06": "-1", "screened hybrid": "-1", "r²SCAN+rVV10": "-1", "rev-vdW-DF2": "-1"}, "charges_stable_within_the_gap": {"HSE06": [0, -1], "screened hybrid": [1, 0, -1, -2]}, "charge_transition_levels": [{"transition": "(+1/0)", "from_the_vacuum_eV": {"HSE06": -5.55, "screened hybrid": -5.59, "r²SCAN+rVV10": -5.56, "rev-vdW-DF2": -5.54, "r²SCAN+rVV10 with spin–orbit coupling": -5.48}, "above_the_valence_band_eV": {"HSE06": -0.07, "screened hybrid": 0.18, "r²SCAN+rVV10": -0.21, "rev-vdW-DF2": -0.23, "r²SCAN+rVV10 with spin–orbit coupling": -0.39}, "below_the_conduction_band_eV": {"HSE06": 2.15, "screened hybrid": 2.4, "r²SCAN+rVV10": 1.91, "rev-vdW-DF2": 1.83, "r²SCAN+rVV10 with spin–orbit coupling": 1.8}}, {"transition": "(0/-1)", "from_the_vacuum_eV": {"HSE06": -4.77, "screened hybrid": -4.79, "r²SCAN+rVV10": -4.77, "rev-vdW-DF2": -4.81, "r²SCAN+rVV10 with spin–orbit coupling": -4.7}, "above_the_valence_band_eV": {"HSE06": 0.71, "screened hybrid": 0.98, "r²SCAN+rVV10": 0.57, "rev-vdW-DF2": 0.5, "r²SCAN+rVV10 with spin–orbit coupling": 0.38}, "below_the_conduction_band_eV": {"HSE06": 1.37, "screened hybrid": 1.6, "r²SCAN+rVV10": 1.13, "rev-vdW-DF2": 1.09, "r²SCAN+rVV10 with spin–orbit coupling": 1.03}}, {"transition": "(-1/-2)", "from_the_vacuum_eV": {"HSE06": -3.26, "screened hybrid": -3.33, "r²SCAN+rVV10": -3.31, "rev-vdW-DF2": -3.3, "r²SCAN+rVV10 with spin–orbit coupling": -3.3}, "above_the_valence_band_eV": {"HSE06": 2.21, "screened hybrid": 2.44, "r²SCAN+rVV10": 2.03, "rev-vdW-DF2": 2.01, "r²SCAN+rVV10 with spin–orbit coupling": 1.79}, "below_the_conduction_band_eV": {"HSE06": -0.14, "screened hybrid": 0.14, "r²SCAN+rVV10": -0.33, "rev-vdW-DF2": -0.41, "r²SCAN+rVV10 with spin–orbit coupling": -0.38}}], "agreement_of_the_methods": "HSE06, r²SCAN+rVV10 and rev-vdW-DF2 agree on the sign of the formation energy from the elements, and span 0.23 eV, or 9% of the largest. HSE06, screened hybrid, r²SCAN+rVV10 and rev-vdW-DF2 agree on its charge at mid-gap. From the vacuum, the 4 functionals' (+1/0) levels span 0.05 eV, or 2% of HSE06's gap. From the vacuum, the 4 functionals' (0/-1) levels span 0.04 eV, or 2% of HSE06's gap. From the vacuum, the 4 functionals' (-1/-2) levels span 0.07 eV, or 3% of HSE06's gap.", "states": [{"charge": 1, "method": "HSE06", "net_spin_μB": 0, "structure": "One Nb lies on a site of W, with 1 C at 2.23 Å, 5 Se at 2.54 (×4) and 2.59 Å and 6 W at 3.27 (×2), 3.33 (×2) and 3.35 (×2) Å. One C lies 1.15 Å inwards and 0.25 Å sideways from a site of Se, with 2 W at 1.97 Å, 1 Nb at 2.23 Å and 1 Se at 2.25 Å. The two sites are 2.52 Å apart. The Nb and the C are 2.22 Å apart.", "Bader_charges_e": ["Nb +1.59", "C -1.11"], "one_electron_levels_in_the_gap_eV": {"HSE06": ["0.57: empty, 47% on W, 28% on Se, 16% on Nb, 9% on C", "1.67: empty, 69% on W, 25% on Se", "1.83: empty, 45% on Se, 33% on W, 20% on C"], "r²SCAN+rVV10 with spin–orbit coupling": ["0.12 (×2): empty", "0.99 (×2): empty", "1.25 (×2): empty"]}, "charge_correction_eV": 0.74, "nearest_atoms": ["Nb 0.00 -1.36 -0.08", "C 0.00 0.80 0.44", "W 1.76 1.49 -0.12", "W -1.76 1.49 -0.12", "Se 0.00 0.58 -1.80", "Se 1.67 -2.24 1.62", "Se -1.67 -2.24 1.62", "Se -1.69 -2.33 -1.73", "Se 1.69 -2.33 -1.73", "Se -1.63 3.35 1.60", "Se 1.63 3.35 1.60", "W -1.66 -4.18 -0.01", "W 1.67 -4.18 -0.01", "Se 3.29 0.55 1.62", "Se -3.29 0.55 1.63", "W -3.32 -1.31 -0.06", "W 3.33 -1.31 -0.06", "W 0.00 4.37 -0.04", "Se -1.67 3.43 -1.72", "Se 1.67 3.43 -1.72"]}, {"charge": 0, "method": "HSE06", "net_spin_μB": 1, "structure": "One Nb lies 0.05 Å along the normal from a site of W, with 1 C at 2.15 Å, 5 Se at 2.56 (×4) and 2.61 Å and 6 W at 3.28, 3.30 (×4) and 3.33 Å. One C lies 0.98 Å inwards and 0.13 Å sideways from a site of Se, with 2 W at 1.98 Å and 1 Nb at 2.15 Å. The two sites are 2.52 Å apart. The Nb and the C are 2.14 Å apart.", "largest_moments_μB": ["Nb 0.26", "W 0.13", "W 0.10", "W 0.08", "W 0.08", "C 0.07", "W 0.07"], "Bader_charges_e": ["Nb +1.58", "C -1.09"], "one_electron_levels_in_the_gap_eV": {"HSE06": ["1.51: up, empty, 42% on Se, 30% on W, 26% on C", "0.64: down, empty, 50% on W, 26% on Se, 15% on Nb, 9% on C", "1.54: down, empty, 42% on Se, 30% on W, 26% on C"], "r²SCAN+rVV10 with spin–orbit coupling": ["0.16: empty", "0.87 (×2): empty"]}, "nearest_atoms": ["Nb -0.01 -1.01 -0.11", "C 0.01 1.01 0.61", "W 1.66 1.83 -0.12", "W -1.66 1.82 -0.12", "Se 0.00 0.92 -1.86", "Se 1.66 -1.93 1.61", "Se -1.66 -1.93 1.61", "Se -1.70 -2.01 -1.74", "Se 1.70 -2.01 -1.74", "Se -1.61 3.69 1.59", "Se 1.61 3.69 1.60", "Se 3.25 0.88 1.60", "Se -3.25 0.87 1.60", "W 1.66 -3.86 -0.02", "W -1.66 -3.86 -0.02", "W -3.32 -1.01 -0.06", "W 3.32 -1.01 -0.06", "W 0.00 4.70 -0.05"]}, {"charge": -1, "method": "HSE06", "net_spin_μB": 0, "structure": "One Nb lies 0.05 Å along the normal from a site of W, with 1 C at 2.07 Å, 5 Se at 2.57 (×4) and 2.62 Å and 6 W at 3.23 (×2), 3.31 (×2) and 3.33 (×2) Å. One C lies 0.88 Å inwards from a site of Se, with 2 W at 2.02 Å and 1 Nb at 2.07 Å. The two sites are 2.52 Å apart. The Nb and the C are 2.07 Å apart.", "Bader_charges_e": ["Nb +1.58", "C -1.11"], "one_electron_levels_in_the_gap_eV": {"HSE06": ["0.15 (×2): filled, 63% on W, 26% on Se, 7% on Nb", "1.50: empty, 40% on Se, 32% on W, 25% on C"], "r²SCAN+rVV10 with spin–orbit coupling": ["0.88 (×2): empty"]}, "charge_correction_eV": 0.75, "nearest_atoms": ["Nb 0.00 -0.95 -0.12", "C 0.00 0.95 0.70", "W -1.59 1.86 -0.13", "W 1.59 1.86 -0.13", "Se 1.65 -1.91 1.61", "Se -1.65 -1.91 1.61", "Se 1.70 -1.98 -1.74", "Se -1.70 -1.98 -1.74", "Se 0.00 0.95 -1.92", "Se 3.20 0.90 1.58", "Se -3.20 0.90 1.58", "Se -1.60 3.72 1.59", "Se 1.60 3.72 1.59", "W 1.66 -3.84 -0.03", "W -1.66 -3.84 -0.03", "W 3.31 -1.00 -0.05", "W -3.31 -1.00 -0.05", "W 0.00 4.72 -0.07"]}, {"charge": -2, "method": "HSE06", "net_spin_μB": 1, "structure": "One Nb lies 0.05 Å along the normal and 0.09 Å sideways from a site of W, with 1 C at 2.09 Å, 5 Se at 2.58 (×4) and 2.61 Å and 6 W at 3.14 (×2), 3.30 (×2) and 3.37 (×2) Å. One C lies 0.74 Å inwards and 0.05 Å sideways from a site of Se, with 2 W at 2.02 Å and 1 Nb at 2.09 Å. The two sites are 2.52 Å apart. The Nb and the C are 2.09 Å apart.", "largest_moments_μB": ["C 0.39", "Se 0.08", "W 0.06", "W 0.06"], "Bader_charges_e": ["Nb +1.58", "C -1.17"], "one_electron_levels_in_the_gap_eV": {"HSE06": ["0.02: up, filled, 54% on W, 30% on Se, 11% on Nb, 6% on C", "0.24 (×2): up, filled, 62% on W, 28% on Se, 8% on Nb", "0.92: up, filled, 37% on Se, 36% on W, 21% on C, 5% on Nb", "0.09: down, filled, 52% on W, 30% on Se, 13% on Nb, 5% on C", "0.25: down, filled, 64% on W, 28% on Se, 6% on Nb", "0.30: down, filled, 55% on W, 26% on Se, 12% on Nb, 7% on C", "1.86: down, empty, 40% on Se, 36% on W, 21% on C"], "r²SCAN+rVV10 with spin–orbit coupling": ["0.22 (×2): filled", "0.68: filled", "1.24: empty"]}, "charge_correction_eV": 3.03, "nearest_atoms": ["Nb 0.00 -0.93 -0.12", "C 0.00 0.93 0.84", "W -1.55 1.81 -0.12", "W 1.55 1.81 -0.12", "Se 1.63 -1.93 1.62", "Se -1.63 -1.93 1.62", "Se 1.68 -2.00 -1.74", "Se -1.68 -2.00 -1.74", "Se 0.00 0.92 -1.95", "Se 3.20 0.88 1.58", "Se -3.19 0.88 1.58", "Se -1.61 3.67 1.59", "Se 1.61 3.67 1.59", "W 1.65 -3.87 -0.03", "W -1.65 -3.87 -0.03", "W 3.30 -1.03 -0.06", "W -3.29 -1.03 -0.05", "W 0.00 4.68 -0.06"]}], "run_times": ["r²SCAN+rVV10 single point in our DFT code (48 atoms): 18 s on 4 vCPUs (AMD EPYC).", "r²SCAN+rVV10 rough relaxations of the search, up to eight in turn, in our DFT code, 17 runs (48 atoms): 78 to 1,256 s each on 4 vCPUs (AMD EPYC 9755, AMD EPYC 9845).", "relaxations with a learned potential, and not DFT (48 atoms): 4 s on one shared H100.", "relaxations with the learned potential PET-MAD, and not DFT (48 atoms): 65 s on 16 vCPUs (Intel Xeon).", "r²SCAN+rVV10 single point in our DFT code, 6 runs (108 atoms): 36 to 154 s each on 16 vCPUs (AMD EPYC, AMD EPYC 9755, Intel Xeon 6975P-C).", "r²SCAN+rVV10 relaxation in our DFT code, 10 runs (108 atoms): 132 to 386 s each on 16 vCPUs (AMD EPYC 9755, Intel Xeon 6975P-C).", "HSE06 single point in our DFT code (108 atoms): 14 s on one H200.", "HSE06 relaxation in our DFT code, 8 runs (108 atoms): 14 to 25 s each on one H100.", "HSE06 search for a lower electronic state in our DFT code, 4 runs (108 atoms): 42 to 57 s each on one H100.", "r²SCAN+rVV10 search for a lower electronic state in our DFT code, 4 runs (108 atoms): 275 to 776 s each on 16 vCPUs (AMD EPYC 9755, Intel Xeon 6975P-C).", "screened hybrid single point in our DFT code (108 atoms): 24 s on one H100.", "screened hybrid single point with a search for a lower electronic state in our DFT code, 4 runs (108 atoms): 52 to 111 s each on one H100.", "rev-vdW-DF2 single point in our DFT code (108 atoms): 27 s on 16 vCPUs (AMD EPYC).", "rev-vdW-DF2 relaxation with a search for a lower electronic state in our DFT code, 4 runs (108 atoms): 93 to 516 s each on 16 vCPUs (AMD EPYC 9755, Intel Xeon 6975P-C, Intel Xeon Platinum 8259CL).", "r²SCAN+rVV10 spin–orbit single point in our DFT code (108 atoms): 14 s on one H100.", "r²SCAN+rVV10 spin–orbit single point with a search for a lower electronic state in our DFT code, 4 runs (108 atoms): 25 to 46 s each on one H100."]}